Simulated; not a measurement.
{"formula": "Ge(TeO3)2", "space_group": "P2_1/c", "property": "Seebeck coefficient against doping and temperature", "of": {"carriers": "holes"}, "method": {"name": "Boltzmann equation at a constant relaxation time, on HSE06's bands with spin–orbit coupling, as our own script fitted them to its levels and r²SCAN's", "program": "The DFT code and BoltzTraP2 26.3.1"}, "notes": ["BoltzTraP2 interpolated the bands from 240 k-points that symmetry leaves distinct, and misses further points near the edges by about 2 meV.", "Each mass is that of one parabolic band with as many holes and the same conductivity or Seebeck coefficient.", "The values without an axis are for grains of all orientations side by side. In so low a symmetry the axes are the conductivity's principal ones, which are found anew at each doping and temperature.", "While one sign of carrier conducts, the coefficient depends on how the relaxation time changes with energy, and not on its length. The second set of values has scattering in proportion to the density of states, which in doped crystals missed measurements by more, nearly always falling short, and sometimes had the wrong sign.", "Doping only moves the Fermi level in the static crystal's bands, which is crude at 10²¹ per cm³. Phonon drag and polarons are left out, and whether the crystal can be so doped or so heated isn't calculated.", "The remaining notes are on the crystal's structure and ground state.", "The gap in r²SCAN is typically 20 to 30% too narrow, by our tests."], "caution": "Some of these results are doubtful; see the notes after them.", "structure": {"cell": {"a": 5.249, "b": 7.129, "c": 8.955, "beta": 124.51}, "sites": [["Ge", "2a", 0, 0, 0], ["Te", "4e", 0.3, 0.1565, 0.7804], ["O", "4e", 0.1867, 0.0877, 0.2383], ["O", "4e", 0.2742, 0.7076, 0.588], ["O", "4e", 0.2882, 0.1477, 0.9887]], "relaxed_in": "r²SCAN", "starting_structure": "a measured one from the Crystallography Open Database"}, "values": {"net_doping_per_cm3": [1e+18, 1e+19, 1e+20, 1e+21], "seebeck_coefficient_microvolt_per_K": {"300 K": [641, 443, 251, 96], "600 K": [742, 543, 347, 162], "900 K": [795, 596, 399, 206]}, "seebeck_coefficient_with_scattering_by_density_of_states_microvolt_per_K": {"300 K": [576, 378, 187, 35], "600 K": [674, 476, 279, 95], "900 K": [735, 536, 339, 147]}, "seebeck_coefficient_by_axis_microvolt_per_K": {"best conducting": {"300 K": [641, 443, 249, 84], "600 K": [729, 531, 334, 145], "900 K": [777, 578, 380, 186]}, "second": {"300 K": [622, 424, 270, 113], "600 K": [762, 563, 366, 180], "900 K": [814, 616, 418, 224]}, "third": {"300 K": [661, 463, 234, 112], "600 K": [755, 557, 362, 187], "900 K": [817, 619, 421, 231]}}, "conductivity_over_relaxation_time_1e18_per_ohm_m_s": {"300 K": [0.013, 0.13, 1.2, 8.9], "600 K": [0.0076, 0.076, 0.74, 6.1], "900 K": [0.005, 0.049, 0.49, 4.3]}, "conductivity_over_relaxation_time_by_axis_1e18_per_ohm_m_s": {"best conducting": {"300 K": [0.023, 0.23, 2.2, 16], "600 K": [0.013, 0.13, 1.3, 10], "900 K": [0.0079, 0.079, 0.77, 6.6]}, "second": {"300 K": [0.0076, 0.076, 0.73, 6.3], "600 K": [0.0053, 0.053, 0.52, 4.6], "900 K": [0.0038, 0.038, 0.37, 3.4]}, "third": {"300 K": [0.0074, 0.074, 0.7, 4.6], "600 K": [0.0045, 0.045, 0.44, 3.7], "900 K": [0.0032, 0.032, 0.32, 2.9]}}, "fermi_level_below_the_valence_band_top_eV": {"300 K": [-0.13, -0.07, -0.01, 0.08], "600 K": [-0.34, -0.22, -0.1, 0.04], "900 K": [-0.57, -0.39, -0.21, -0.02]}, "conductivity_mass_in_electron_masses": {"300 K": [2.2, 2.2, 2.3, 3.2], "600 K": [3.7, 3.7, 3.8, 4.6], "900 K": [5.7, 5.7, 5.8, 6.6]}, "seebeck_mass_in_electron_masses": {"300 K": [3.1, 3.1, 3.2, 3.4], "600 K": [3.4, 3.4, 3.4, 3.4], "900 K": [3.4, 3.4, 3.4, 3.4]}, "highest_power_factor_over_relaxation_time_1e10_W_per_m_K2_s": {"300 K": 9.4, "600 K": 16, "900 K": 18}, "doping_at_that_power_factor_per_cm3": {"300 K": 4e+20, "600 K": 8e+20, "900 K": 1e+21}, "seebeck_coefficient_at_that_power_factor_microvolt_per_K": {"300 K": 156, "600 K": 179, "900 K": 206}, "gap_of_these_bands_eV": 5.3}, "ground_state": {"method": "r²SCAN", "program": "dft", "energy_above_hull_meV_per_atom": 0, "magnetic_order": "none"}, "notes_on_the_results": {"notes": ["The bands are r²SCAN's, corrected by a fit to HSE06's own levels at 51 k-points. Near the edges the fit misses a point that is left out of it by about 12 meV, on average.", "The bands have a gap of 5.30 eV, against a gap of 4.39 eV in r²SCAN with spin–orbit coupling.", "Within 0.3 eV of their top, the valence bands have maxima at a point near k = (0, 0.32, 0) (2 valleys), at the zone-boundary point k = (0, 0.5, 0) (one valley, 0.04 eV lower) and at a point near k = (0.29, 0.25, −0.73) (2 valleys, 0.16 eV lower). Here k is in the reciprocal axes of the conventional cell. Near the valence band's top the fit misses one of HSE06's own levels by 36 meV, so a valley there may be only the fit's, and the holes' masses and coefficients may be well off. Valleys with a barrier of under 15 meV between them count as one.", "The highest power factor is sought among the dopings of 10¹⁷ to 10²¹ per cm³ that give the coefficient the carriers' own sign, and leave the Fermi level within 0.5 eV of the gap. At 900 K it is still rising at one of those limits."], "on_the_method": {"known_error": "In our only tests with gaps over 1 eV in r²SCAN, on three oxides and TiCoSb, whose gaps reach 2.2 eV, it fell short of all 14 measured coefficients, typically by a third."}}, "run_times": {"this_property": ["r²SCAN+SOC single point with band energies, 7 runs (18 atoms, 36 k-points): from 12 s (bands at 4 k-points) to 61 s (bands at 81 k-points) on 16 vCPUs (AMD EPYC), summing to 3.4 min.", "Gaussian-process model of a hybrid's correction to the bands, 4 runs: 2 to 3 s each on 4 vCPUs (Intel Xeon), summing to 9 s.", "HSE06+SOC single point with band energies, 4 runs (18 atoms, 16 k-points, light settings): from 91 s (bands at 9 k-points) to 1.9 min (bands at 12 k-points) on 32 vCPUs (AMD EPYC), summing to 6.9 min.", "BoltzTraP2, band interpolation and Boltzmann transport (18 atoms, 15 bands, 240 irreducible k-points): 5 s on 4 vCPUs (Intel Xeon).", "BoltzTraP2, band interpolation and search for valleys (18 atoms, 15 bands, 240 irreducible k-points): 2 s on 4 vCPUs (Intel Xeon).", "Together these used 4.6 vCPU-hours."]}}